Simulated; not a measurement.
{"formula": "Bi6TiO8(PO4)2", "space_group": "C2", "property": "Raman spectrum", "method": {"name": "harmonic modes at Γ, from force constants, Born charges and Raman tensors by perturbation theory in r²SCAN, with Placzek's formula for a powder's areas at 532 nm and 300 K, off resonance", "program": "The DFT code, with our own scripts for the modes, their symmetries and their areas", "known_error": "In our tests on 40 insulators, half of 110 measured Raman lines were met within 1.4%, and nine in ten within 7%; the line of largest area was the one that is measured strongest in 8 of 10 crystals (whose spectra we took from memory), and no efficiency was set against a measured one."}, "notes": ["Strongest means of largest area. Widths aren't calculated, and a narrow line may stand taller.", "Only a few kinds of bond are examined in naming a mode's motion, so it may also stretch others.", "The vibrations are calculated without spin–orbit coupling, which can shift them with such heavy atoms.", "Stability away from Γ wasn't calculated."], "caution": "Some of these results are doubtful; see the notes after them.", "values": {"lines_allowed_by_symmetry": 72, "strongest_line_cm-1": 108, "strongest_line_percent_of_area": 9, "strongest_line_efficiency_1e-9_per_cm_per_sr": 140, "total_efficiency_1e-9_per_cm_per_sr": 1700, "lines": [{"frequency_cm-1": 56, "symmetry": "A", "area_percent_of_strongest": 26, "kinetic_energy_and_motion": "Bi 67%, O 19%"}, {"frequency_cm-1": 60, "symmetry": "B", "area_percent_of_strongest": 12, "kinetic_energy_and_motion": "Bi 79%, O 16%"}, {"frequency_cm-1": 64, "symmetry": "B", "area_percent_of_strongest": 2, "kinetic_energy_and_motion": "O 58%, Bi 37%"}, {"frequency_cm-1": 65, "symmetry": "B", "area_percent_of_strongest": 2, "kinetic_energy_and_motion": "Bi 93%"}, {"frequency_cm-1": 74, "symmetry": "A", "area_percent_of_strongest": 10, "kinetic_energy_and_motion": "Bi 90%"}, {"frequency_cm-1": 75, "symmetry": "A", "area_percent_of_strongest": 15, "kinetic_energy_and_motion": "Bi 92%"}, {"frequency_cm-1": 81, "symmetry": "B", "area_percent_of_strongest": 25, "kinetic_energy_and_motion": "O 41%, Bi 39%"}, {"frequency_cm-1": 85, "symmetry": "B", "area_percent_of_strongest": 29, "kinetic_energy_and_motion": "Bi 75%, O 22%"}, {"frequency_cm-1": 87, "symmetry": "A", "area_percent_of_strongest": 59, "kinetic_energy_and_motion": "Bi 93%"}, {"frequency_cm-1": 88, "symmetry": "B", "area_percent_of_strongest": 11, "kinetic_energy_and_motion": "Bi 69%, O 25%"}, {"frequency_cm-1": 89, "symmetry": "A", "area_percent_of_strongest": 22, "kinetic_energy_and_motion": "Bi 72%, O 22%"}, {"frequency_cm-1": 92, "symmetry": "B", "area_percent_of_strongest": 8, "kinetic_energy_and_motion": "Bi 86%"}, {"frequency_cm-1": 108, "symmetry": "A", "area_percent_of_strongest": 100, "kinetic_energy_and_motion": "Bi 67%, O 23%"}, {"frequency_cm-1": 113, "symmetry": "B", "area_percent_of_strongest": 33, "kinetic_energy_and_motion": "O 82%; turns PO₄ groups"}, {"frequency_cm-1": 118, "symmetry": "B", "area_percent_of_strongest": 26, "kinetic_energy_and_motion": "O 63%, Bi 23%"}, {"frequency_cm-1": 122, "symmetry": "A", "area_percent_of_strongest": 15, "kinetic_energy_and_motion": "O 70%, Bi 23%"}, {"frequency_cm-1": 128, "symmetry": "A", "area_percent_of_strongest": 26, "kinetic_energy_and_motion": "O 71%, P 17%; shifts PO₄ groups"}, {"frequency_cm-1": 134, "symmetry": "B", "area_percent_of_strongest": 14, "kinetic_energy_and_motion": "O 64%, Bi 24%"}, {"frequency_cm-1": 138, "symmetry": "B", "area_percent_of_strongest": 3, "kinetic_energy_and_motion": "Bi 78%, O 20%"}, {"frequency_cm-1": 141, "symmetry": "A", "area_percent_of_strongest": 10, "kinetic_energy_and_motion": "Bi 60%, O 34%"}, {"frequency_cm-1": 145, "symmetry": "A", "area_percent_of_strongest": 37, "kinetic_energy_and_motion": "Bi 72%, O 25%"}, {"frequency_cm-1": 153, "symmetry": "B", "area_percent_of_strongest": 2, "kinetic_energy_and_motion": "Bi 45%, O 44%"}, {"frequency_cm-1": 154, "symmetry": "A", "area_percent_of_strongest": 14, "kinetic_energy_and_motion": "O 55%, Bi 34%"}, {"frequency_cm-1": 162, "symmetry": "B", "area_percent_of_strongest": 8, "kinetic_energy_and_motion": "Bi 52%, O 46%"}, {"frequency_cm-1": 172, "symmetry": "A", "area_percent_of_strongest": 29, "kinetic_energy_and_motion": "O 64%, Bi 32%"}, {"frequency_cm-1": 177, "symmetry": "A", "area_percent_of_strongest": 31, "kinetic_energy_and_motion": "Bi 68%, O 30%"}, {"frequency_cm-1": 211, "symmetry": "A", "area_percent_of_strongest": 43, "kinetic_energy_and_motion": "O 84%"}, {"frequency_cm-1": 228, "symmetry": "A", "area_percent_of_strongest": 77, "kinetic_energy_and_motion": "O 77%, Bi 18%"}, {"frequency_cm-1": 228, "symmetry": "B", "area_percent_of_strongest": 17, "kinetic_energy_and_motion": "O 89%"}, {"frequency_cm-1": 251, "symmetry": "B", "area_percent_of_strongest": 5, "kinetic_energy_and_motion": "O 90%"}, {"frequency_cm-1": 264, "symmetry": "B", "area_percent_of_strongest": 18, "kinetic_energy_and_motion": "O 91%"}, {"frequency_cm-1": 277, "symmetry": "A", "area_percent_of_strongest": 7, "kinetic_energy_and_motion": "O 60%, Ti 35%"}, {"frequency_cm-1": 284, "symmetry": "B", "area_percent_of_strongest": 4, "kinetic_energy_and_motion": "O 89%"}, {"frequency_cm-1": 294, "symmetry": "A", "area_percent_of_strongest": 13, "kinetic_energy_and_motion": "O 79%"}, {"frequency_cm-1": 297, "symmetry": "A", "area_percent_of_strongest": 21, "kinetic_energy_and_motion": "O 96%"}, {"frequency_cm-1": 306, "symmetry": "A", "area_percent_of_strongest": 43, "kinetic_energy_and_motion": "O 84%"}, {"frequency_cm-1": 309, "symmetry": "B", "area_percent_of_strongest": 23, "kinetic_energy_and_motion": "O 50%, Ti 47%"}, {"frequency_cm-1": 323, "symmetry": "B", "area_percent_of_strongest": 10, "kinetic_energy_and_motion": "O 69%, Ti 25%"}, {"frequency_cm-1": 333, "symmetry": "B", "area_percent_of_strongest": 9, "kinetic_energy_and_motion": "O 96%"}, {"frequency_cm-1": 351, "symmetry": "B", "area_percent_of_strongest": 9, "kinetic_energy_and_motion": "O 93%"}, {"frequency_cm-1": 364, "symmetry": "A", "area_percent_of_strongest": 15, "kinetic_energy_and_motion": "O 98%"}, {"frequency_cm-1": 374, "symmetry": "A", "area_percent_of_strongest": 34, "kinetic_energy_and_motion": "O 99%"}, {"frequency_cm-1": 382, "symmetry": "B", "area_percent_of_strongest": 1, "kinetic_energy_and_motion": "O 94%; bends PO₄ groups"}, {"frequency_cm-1": 400, "symmetry": "B", "area_percent_of_strongest": 6, "kinetic_energy_and_motion": "O 91%"}, {"frequency_cm-1": 403, "symmetry": "A", "area_percent_of_strongest": 14, "kinetic_energy_and_motion": "O 99%"}, {"frequency_cm-1": 419, "symmetry": "A", "area_percent_of_strongest": 4, "kinetic_energy_and_motion": "O 100%; bends PO₄ groups"}, {"frequency_cm-1": 426, "symmetry": "B", "area_percent_of_strongest": 5, "kinetic_energy_and_motion": "O 88%"}, {"frequency_cm-1": 427, "symmetry": "B", "area_percent_of_strongest": 11, "kinetic_energy_and_motion": "O 98%"}, {"frequency_cm-1": 432, "symmetry": "B", "area_percent_of_strongest": 2, "kinetic_energy_and_motion": "O 95%"}, {"frequency_cm-1": 445, "symmetry": "A", "area_percent_of_strongest": 3, "kinetic_energy_and_motion": "O 99%"}, {"frequency_cm-1": 473, "symmetry": "B", "area_percent_of_strongest": 2, "kinetic_energy_and_motion": "O 87%"}, {"frequency_cm-1": 485, "symmetry": "A", "area_percent_of_strongest": 2, "kinetic_energy_and_motion": "O 98%"}, {"frequency_cm-1": 511, "symmetry": "A", "area_percent_of_strongest": 9, "kinetic_energy_and_motion": "O 87%"}, {"frequency_cm-1": 515, "symmetry": "B", "area_percent_of_strongest": 2, "kinetic_energy_and_motion": "O 88%"}, {"frequency_cm-1": 521, "symmetry": "A", "area_percent_of_strongest": 6, "kinetic_energy_and_motion": "O 84%, P 15%"}, {"frequency_cm-1": 524, "symmetry": "B", "area_percent_of_strongest": 3, "kinetic_energy_and_motion": "O 71%, P 28%; bends PO₄ groups"}, {"frequency_cm-1": 546, "symmetry": "A", "area_percent_of_strongest": 3, "kinetic_energy_and_motion": "O 84%; bends PO₄ groups"}, {"frequency_cm-1": 549, "symmetry": "B", "area_percent_of_strongest": "<1", "kinetic_energy_and_motion": "O 85%; bends PO₄ groups"}, {"frequency_cm-1": 562, "symmetry": "B", "area_percent_of_strongest": "<1", "kinetic_energy_and_motion": "O 90%"}, {"frequency_cm-1": 564, "symmetry": "A", "area_percent_of_strongest": 2, "kinetic_energy_and_motion": "O 90%"}, {"frequency_cm-1": 584, "symmetry": "B", "area_percent_of_strongest": 1, "kinetic_energy_and_motion": "O 63%, P 32%; bends PO₄ groups"}, {"frequency_cm-1": 590, "symmetry": "A", "area_percent_of_strongest": 4, "kinetic_energy_and_motion": "O 58%, P 36%; bends PO₄ groups"}, {"frequency_cm-1": 626, "symmetry": "B", "area_percent_of_strongest": 6, "kinetic_energy_and_motion": "O 77%, Ti 21%; stretches Ti–O"}, {"frequency_cm-1": 666, "symmetry": "A", "area_percent_of_strongest": 24, "kinetic_energy_and_motion": "O 96%; stretches Ti–O"}, {"frequency_cm-1": 862, "symmetry": "B", "area_percent_of_strongest": 30, "kinetic_energy_and_motion": "O 69%, P 30%; stretches P–O antisymmetrically"}, {"frequency_cm-1": 888, "symmetry": "A", "area_percent_of_strongest": 21, "kinetic_energy_and_motion": "O 64%, P 35%; stretches P–O antisymmetrically"}, {"frequency_cm-1": 948, "symmetry": "B", "area_percent_of_strongest": 5, "kinetic_energy_and_motion": "O 88%; stretches P–O"}, {"frequency_cm-1": 968, "symmetry": "A", "area_percent_of_strongest": 18, "kinetic_energy_and_motion": "O 97%; stretches P–O symmetrically"}, {"frequency_cm-1": 989, "symmetry": "B", "area_percent_of_strongest": "<1", "kinetic_energy_and_motion": "O 67%, P 32%; stretches P–O antisymmetrically"}, {"frequency_cm-1": 1024, "symmetry": "A", "area_percent_of_strongest": 40, "kinetic_energy_and_motion": "O 63%, P 37%; stretches P–O antisymmetrically"}, {"frequency_cm-1": 1099, "symmetry": "A", "area_percent_of_strongest": 31, "kinetic_energy_and_motion": "O 56%, P 44%; stretches P–O antisymmetrically"}, {"frequency_cm-1": 1104, "symmetry": "B", "area_percent_of_strongest": 2, "kinetic_energy_and_motion": "O 56%, P 43%; stretches P–O antisymmetrically"}], "optical_modes_by_where_symmetry_allows_them": {"Raman and infrared": "35A + 37B"}, "mean_electronic_permittivity": 4.94}, "structure": {"cell": {"a": 15.32, "b": 5.401, "c": 11.311, "beta": 132.47}, "sites": [["Bi", "4c", 0.0108, 0, 0.6779], ["Bi", "4c", 0.161, 0.4523, 0.9857], ["Bi", "4c", 0.1615, 0.4982, 0.6524], ["Ti", "2a", 0, 0.0185, 0], ["P", "4c", 0.1421, 0.5344, 0.2712], ["O", "2b", 0, 0.254, 0.5], ["O", "2b", 0, 0.7428, 0.5], ["O", "4c", 0.0671, 0.5187, 0.3156], ["O", "4c", 0.0878, 0.0715, 0.9439], ["O", "4c", 0.1017, 0.7726, 0.1633], ["O", "4c", 0.1143, 0.3101, 0.1638], ["O", "4c", 0.1681, 0.2652, 0.8178], ["O", "4c", 0.1725, 0.7612, 0.8224], ["O", "4c", 0.2253, 0.0567, 0.5912]], "relaxed_in": "r²SCAN", "starting_structure": "a calculated one from the Materials Project"}, "ground_state": {"method": "r²SCAN", "program": "dft", "energy_above_hull_meV_per_atom": 0, "magnetic_order": "none"}, "notes_on_the_results": {"notes": ["The line at 228 cm⁻¹ is 77% as strong as the strongest, so the calculation's error could make them change places.", "In the vibration at 108 cm⁻¹, with the largest move of an atom taken as 0.1 Å, the first-order changes of length include 0.00 to +0.02 Å for Ti–O (1.86 to 2.14 Å long, and changing most at 1.93) and −0.05 to +0.05 Å for Bi–O (2.19 to 2.61 Å long, and changing most at 2.61).", "For the three strongest lines, the sites with at least 15% of the kinetic energy are: Bi2 (35%) and Bi3 (20%) in the A line at 108 cm⁻¹; O8 (33%) in the A line at 228 cm⁻¹; Bi2 (61%), Bi1 (16%) and Bi3 (16%) in the A line at 87 cm⁻¹. An element's sites are numbered in the structure's order.", "With a least direct gap of only 3.03 eV in r²SCAN, the Raman strengths are rough, and in our test a gap of 1.2 eV gave ZnO the wrong strongest line. They grow fast as a gap narrows, so any error in the gap shows in them, and a laser of 2.33 eV that is near the real gap, or above it, gives other strengths, by resonance.", "Polar modes are given at their transverse frequencies, with only the Raman area that is scattered within about 15 cm⁻¹ of those. Their longitudinal and oblique waves scatter at other frequencies, up to 1151 cm⁻¹, and are left out of the lines, the total and the shares.", "The remaining notes are on the crystal's structure and ground state.", "Without spin–orbit coupling, a wide gap in r²SCAN of an oxide of Bi is typically within about 10% of the measured edge of absorption."]}, "run_times": {"this_property": ["r²SCAN DFPT Γ-point phonons, permittivity and Born charges with their ground state (25 atoms, 24 k-points, further k-points of its own for the field's response): 84 s on 16 vCPUs (AMD EPYC).", "r²SCAN DFPT Γ-point phonons with their ground state (25 atoms, 120 k-points): 3.5 min on 16 vCPUs (AMD EPYC).", "r²SCAN DFPT Raman tensors and χ⁽²⁾ with their ground state (25 atoms, 18 k-points, 75-point k-mesh for the density and further k-points of its own for the field's response): 2.0 min on 16 vCPUs (AMD EPYC).", "Together these used 1.8 vCPU-hours."]}}